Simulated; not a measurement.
{"formula": "BaAu2Si2", "space_group": "Fddd", "property": "optical response and colour of a metal", "method": {"name": "r²SCAN", "program": "dft", "known_error": "In our tests on 21 metals, its reflectance near 633 nm missed the measured one by 4 percentage points in the median, but by 19 to 28 in copper, TiN and AuAl₂, and in an earlier test by 38 in VN."}, "notes": ["The spectrum is that of independent particles, without local fields or spin–orbit coupling. The free electrons' damping isn't calculated, but taken as 0.1 eV. The transitions between bands are smeared by 0.1 eV, and their lifetimes, which would smooth peaks and dips, are left out.", "A reflectance is a flat surface's at normal incidence, and the colour is that of its mirror reflection in daylight. They and ε are means over polarisations. The film is free-standing and has that mean ε, and the sunlight is AM1.5G. The sphere is far smaller than the wavelength, and a value for a range is a mean over photon energy.", "r²SCAN puts the filled d bands of Au too high, so any transitions from them begin too low, in a true metal by some tenths of an eV.", "The lowest plasmon is taken as the first energy at which ε₁ rises through zero with an ε₂ under 2, or under 5 if that zero is sharp. The strongest peak of energy loss can lie far higher. Over 8 eV ε₁ often grazes zero, so the plasmon can be many eV wide, and another zero could have counted. Its energy hasn't been tested against measurement."], "structure": {"origin_choice": 2, "cell": {"a": 6.716, "b": 11.548, "c": 11.858}, "sites": [["Ba", "8a", 0.125, 0.125, 0.125], ["Au", "16f", 0.125, 0.4282, 0.125], ["Si", "16g", 0.125, 0.125, 0.5191]], "relaxed_in": "r²SCAN", "starting_structure": "a calculated one from the Alexandria database"}, "values": {"unscreened_plasma_energy_of_free_electrons_eV": 3.18, "least_unscreened_plasma_energy_over_polarisations_eV": 2.65, "polarisation_of_plasmon_and_onset": "along c", "lowest_plasmon_eV": 12.08, "interband_onset_eV": null, "reflectance_percent": {"450 nm": 48, "550 nm": 47, "633 nm": 48, "650 nm": 49}, "permittivity_at_633_nm": {"ε1": 1.7, "ε2": 14}, "interband_ε2": {"0.5 eV": 55, "0.75 eV": 41, "1 eV": 28, "1.25 eV": 17, "1.5 eV": 16, "2 eV": 14, "3 eV": 11, "5 eV": 5.8}, "colour_CIELAB": {"L*": 74, "a*": 0, "b*": -1, "C*": 1}, "sunlight_absorbed_by_an_opaque_piece_percent": 48, "daylight_through_a_10_nm_film_percent": 29, "width_of_hyperbolic_range_eV": 0.0, "absorption_of_a_small_sphere_in_water_um2_per_um3": {"400 to 700 nm": 17, "700 to 1350 nm": 6.5}, "mean_interband_ε2_from_800_to_2500_nm": 30}, "ground_state": {"method": "r²SCAN", "program": "dft", "energy_above_hull_meV_per_atom": 36, "magnetic_order": "none"}, "notes_on_the_results": {"notes": ["The free electrons' plasma energy is 3.18 eV (2.7 along a, 3.4 along b and 3.4 along c). The plasmon is given for light polarised along c, where the crystal conducts best. That polarisation's ε₁ first rises through zero at 0.37 eV, but with an ε₂ of 100 that is too damped to count as a plasmon. The lowest zero that is sharp, or has little loss, is the plasmon at 12.08 eV.", "For light polarised along c, the ε₂ of the transitions between bands is already over 1 at 0.3 eV, the lowest energy that is looked at, so no onset is given. A clear window, in which it stays under 1 just above the plasmon, is looked for only where the plasmon lies under 5 eV.", "At 633 nm, by axis, ε is 7.2 + 13i along a, −0.31 + 16i along b and −1.9 + 14i along c. Depending on the polarisation, it reflects 42% along a, 50% along b and 51% along c, a contrast of 9 points.", "The absorption of a small sphere of it in water has no strong, clear peak between 0.5 and 5 eV, but rises to 85 μm² per μm³ by 5 eV. The sphere's plasmon needs ε₁ near −3.5 and a small ε₂.", "From 0.65 eV to 2.04 eV, ε₁ is negative for one polarisation and positive for another, and that is the widest of several such stretches. But to count as hyperbolic it has to be larger in size than ε₂ in both, and no such range is 0.05 eV wide. Within that stretch it comes nearest at 1.18 eV, where ε is 5.6 + 11i along a, −7.8 + 21i along b and −12 + 23i along c."]}, "run_times": {"this_property": ["r²SCAN single point with independent-particle optics (10 atoms, 256 k-points, 133 bands, k·p interpolation between the k-points): 2.3 min on 4 vCPUs (AMD EPYC)."]}}